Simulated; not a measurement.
{"formula": "Ca2AuSb", "space_group": "Amm2", "property": "orbital make-up of the electronic states", "method": {"name": "r²SCAN+rVV10, with Löwdin's projections of the states", "program": "our DFT code", "known_error": "In our tests on 61 crystals, our DFT code and VASP agreed within 0.05 eV on a centre and 1 point on a share nine times in ten, but another choice of orbitals often changes a share by 10 to 60% of itself, and typically moves a centre by 0.1 eV, or by 0.3 for an early metal's d and 0.7 for a metal's p."}, "notes": ["Our DFT code projects the states on free atoms' orbitals, made orthogonal by Löwdin's method, and our own script averages over energy, so counts and shares are approximate.", "A shell's centre is the mean energy of the middle 80% of its filled states, over all its element's atoms, and its marks are the means around their 10% and 90% points. Its count includes its share of the bonds, so a formally empty shell has one too.", "Energies are from the Fermi level, and states are counted down to −12 eV, or −17 for Sb 5s and Sb 5p. A shell may have gaps between its marks, so its centre is a mean and needn't be a level. Weight in a distant band can pull a mark far out, and the centre too.", "Densities of states are of both spins, and are converged to about 5%, except beside narrow peaks and in dips. Those at the Fermi level are averaged over about 0.1 eV, so beside a steep edge they take in its tail.", "The rest of the states lies in shells that aren't named, such as most elements' outer s, or in no orbital, as between the atoms. Most metals' empty p shells aren't projected on, so their neighbours' counts and shares take in part of that weight.", "The empty d shell of Ca is projected on for the shares, and not for the counts.", "The d shell of Ca is wide enough to take in part of the neighbours' states, so its weight at the Fermi level can be too high.", "These states are calculated without spin–orbit coupling, which would split Au 5d and Sb 5p."], "values": {"filled_shells": {"Au 5d": {"electrons_per_atom": 9.8, "centre_eV": -4.34, "lower_mark_eV": -4.7, "upper_mark_eV": -3.7}, "Sb 5s": {"electrons_per_atom": 1.8, "centre_eV": -8.95, "lower_mark_eV": -9.5, "upper_mark_eV": -5.1}, "Sb 5p": {"electrons_per_atom": 4.8, "centre_eV": -1.89, "lower_mark_eV": -4.6, "upper_mark_eV": -0.5}}, "states_at_the_fermi_level_per_eV_per_atom": 0.31, "mean_states_per_eV_per_atom_in_ranges_from_the_fermi_level": {"−1.5 to 0 eV": 0.59, "−0.3 to 0 eV": 0.3, "0 to 0.3 eV": 0.32, "0 to 1.5 eV": 0.24}, "shares_at_the_fermi_level_percent": {"Ca 3d": 39, "Sb 5p": 22, "Au 5d": 2, "the rest": 38}, "states_at_the_fermi_level_per_eV_per_atom_of_its_element": {"Ca 3d": 0.24, "Au 5d": 0.02, "Sb 5s": 0.003, "Sb 5p": 0.27}}, "structure": {"cell": {"a": 4.522, "b": 4.236, "c": 11.382}, "sites": [["Ca", "2a", 0, 0, 0], ["Ca", "2b", 0.5, 0, 0.2807], ["Au", "2a", 0, 0, 0.7314], ["Sb", "2b", 0.5, 0, 0.5618]], "relaxed_in": "r²SCAN+rVV10", "starting_structure": "a calculated one from the Alexandria database"}, "ground_state": {"method": "r²SCAN+rVV10", "program": "our DFT code", "energy_above_hull_meV_per_atom": 76, "magnetic_order": "none"}, "notes_on_the_results": {"notes": ["Within 1.5 eV of the Fermi level the density of states, per eV and atom and averaged over about 0.1 eV, is highest (1.10) at −0.65 eV. It stays above half of that from −1.03 to −0.33 eV. Within 1.5 eV of the Fermi level it is lowest (0.16) at +0.70 eV.", "The remaining notes are on the crystal's structure and ground state.", "Another structure of this formula, one from our own calculations in space group P2_1/m, lies 75 meV per atom below the crystal."]}, "run_times": {"this_property": ["Our DFT code, r²SCAN+rVV10 single point with density of states, 2 runs (4 atoms, 648 k-points, 4,335-point k-mesh for the density of states): 17 to 27 s each on 16 vCPUs.", "Of these, the runs added for the analysis of the shells (methods run: r²SCAN+rVV10) used 7.2 vCPU-minutes.", "Of these, the runs added for the analysis of the Fermi level (methods run: r²SCAN+rVV10) used 4.5 vCPU-minutes.", "A calculation may also rest on runs that weren't added for it."]}}